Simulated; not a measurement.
{"formula": "Cs2W3O9(TeO3)", "space_group": "P6_3", "property": "the elastic constants, and the bulk, shear and Young's moduli", "method": {"name": "small strains, starting from the crystal as relaxed in RPBE", "program": "our DFT code", "run_in": "RPBE", "as_run": ["Our DFT code strained the relaxed crystal, in RPBE."], "by_quantity": ["bulk modulus: RPBE, Hill's mean"], "in_general": "The cell is strained slightly along each independent direction, its atoms are relaxed, and the elastic constants are read from the stresses, in the ground state's own method and magnetic order. The moduli are Hill's means for a dense polycrystal at 0 K. They say how a perfect crystal gives at first, and nothing of when it yields or breaks. Our DFT code, VASP or ABINIT gives the forces and stresses, and our own scripts fit the constants to them. Outside our DFT code they also relax the atoms, and they correct VASP's stress for its cutoff."}, "notes": ["Our DFT code strained the relaxed crystal, in RPBE."], "caution": "Some of these results are doubtful; see the notes after them.", "structure": {"cell": {"a": 7.467, "c": 13.681}, "sites": [["Cs", "2b", "1/3", "2/3", 0], ["Cs", "2b", "1/3", "2/3", 0.372], ["W", "6c", 0.1452, 0.3375, 0.6763], ["Te", "2a", 0, 0, 0.457], ["O", "6c", 0.0904, 0.5473, 0.6439], ["O", "6c", 0.1214, 0.2459, 0.1802], ["O", "6c", 0.1299, 0.8644, 0.5189], ["O", "6c", 0.188, 0.3803, 0.8024]], "relaxed_in": "RPBE", "starting_structure": "a measured one from the Crystallography Open Database"}, "values": {"bulk_modulus_in_GPa": 35, "shear_modulus_in_GPa": 16, "Young's_modulus_in_GPa": 42}, "notes_on_the_results": {"notes": ["Elastic constants in GPa (atoms relaxed under strains of about 1%, x along a and y in the plane of a and b): C₁₁ = 105, C₁₂ = 48.6, C₁₃ = 16.4, C₃₃ = 26.5, C₄₄ = 8.5.", "A polycrystal, by Hill's mean: bulk modulus 34.7 GPa, shear modulus 16.2 GPa, Young's modulus 42.1 GPa, Poisson's ratio 0.30. The crystal is so anisotropic that the mean is only a rough guide, since Reuss's and Voigt's bounds put the bulk modulus between 25.1 and 44.4 GPa and the shear modulus between 13.1 and 19.4 GPa."]}, "run_times": {"this_calculation": ["Our DFT code, RPBE relaxation in a fixed cell for the elastic constants, 5 runs (36 atoms, 48 k-points): from 17 s (4 steps) to 4.4 min (8 steps) on 16 vCPUs, summing to 7.8 min."]}}